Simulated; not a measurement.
{"formula": "HfCo12B6", "space_group": "R-3m", "property": "magnetic ground state among collinear orders", "method": {"name": "r²SCAN", "program": "dft", "known_error": "On metals of V to Ni other than oxides and halides in our tests, it told rightly whether a magnet has a net moment or is an antiferromagnet in 82 of 96, made strong magnets' net moments 14% too large on average, and gave moments to 13 of 22 that have no magnetic order. Its competing phases and elements may have used any of our builds. Put on one zero, their energies agreed within 0.13 meV per atom in nine of ten, but about one magnetic run in fifty ended in another state."}, "notes": ["The moments are spins alone, and a site's is that within a sphere whose radius is about 0.4 of its atom's shortest bond.", "A label such as Co1 counts that element's sites, in the structure's order.", "The values with spin–orbit coupling rest on a further run, with no atom moved and the spins started along c. All the others leave it out.", "Moments that are too large can reverse the polarisation's sign, as they do in iron.", "r²SCAN puts the magnetic metals Cr, Fe and Co too low in energy beside many of their compounds, so one that has been made can seem unstable, most of all where that element is among its competing phases.", "In our tests r²SCAN made most magnetic metals' net moments too large, a few by over half. A weak moment can be several times too large, and even a large one may not be real."], "caution": "Some of these results are doubtful; see the notes after them.", "values": {"magnetic_order": "ferromagnetic", "kind_of_order_is_decided_in_this_method": true, "net_moment_μB_per_formula_unit": 9.35, "magnetisation_T": 0.6, "site_moments_μB": {"Hf": -0.17, "Co1": 0.42, "Co2": 1.35, "B": -0.06}, "spin_polarisation_at_fermi_level_percent": -29, "with_spin_orbit": {"sizes_of_spin_moments_μB": {"Hf": 0.17, "Co": {"from": 0.42, "to": 1.34}}, "net_spin_moment_μB_per_formula_unit": 9.33}, "without_it_on_the_same_k_points": {"sizes_of_spin_moments_μB": {"Hf": 0.17, "Co": {"from": 0.43, "to": 1.34}}, "net_spin_moment_μB_per_formula_unit": 9.34}, "list_of_orders": [{"order": "parallel spins", "energy_meV_per_magnetic_atom": 0}, {"order": "spins opposed in none of the Co2–Co2 pairs at 2.48 Å and all at 2.53 Å (1.5 μB on only half of the Co)", "energy_meV_per_magnetic_atom": 36}, {"order": "spins opposed in half of the Co2–Co2 pairs at 2.48 Å and none at 2.53 Å (1.4 μB on only half of the Co)", "energy_meV_per_magnetic_atom": 56}]}, "structure": {"cell": {"a": 9.284, "c": 7.247}, "sites": [["Hf", "3a", 0, 0, 0], ["Co", "18g", 0.3688, 0, 0.5], ["Co", "18h", 0.0888, 0.9112, 0.3604], ["B", "18h", 0.1521, 0.8479, 0.6145]], "relaxed_in": "r²SCAN", "starting_structure": "a calculated one from the Alexandria database"}, "ground_state": {"method": "r²SCAN", "program": "dft", "energy_above_hull_meV_per_atom": 109}, "notes_on_the_results": {"notes": ["By their coarse meshes of k-points, the list's energies can be several meV off.", "The polarisation is averaged over about 0.1 eV, and is negative since it favours the minority spin.", "This is the lowest state found from 11 collinear starts. The list's distances and energies, per magnetic atom, are from rougher runs with fewer k-points, on the structure relaxed from parallel spins. With the two compared states relaxed and with the full k-points, the best other state lies 26 meV per magnetic atom higher. The list leaves out further states, from +65 up. The atoms that count as magnetic here are half of the Co."]}}